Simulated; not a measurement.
{"formula": "GdSeI", "space_group": "Pmmn", "property": "magnetic ordering temperature, exchange couplings and magnons", "method": {"name": "r²SCAN+rVV10 fit to collinear orders' energies, with a classical Monte Carlo", "program": "The DFT code and UppASD 6.0.2", "known_error": "Our tests had too few crystals with such spins to give its error."}, "notes": ["The couplings are from the energies of collinear orders, with the relaxed crystal held. 17 runs were made, in cells of up to 24 atoms. The k-meshes have 12 to 48 points.", "The Curie–Weiss temperature is much rougher than an ordering temperature, and can have the wrong sign where couplings compete.", "A coupling's neighbours are the number of such pairs that an atom of its first site has, on average.", "With the same couplings, quantum spins S would have mean-field and Curie–Weiss temperatures (S + 1)/S times as large as these classical ones.", "The model leaves out the spins' dipolar energy, which matters where they order at a few kelvin.", "The values leave out spin–orbit coupling.", "The remaining notes are on the crystal's structure and ground state.", "The gap in r²SCAN+rVV10 is typically 20 to 30% too narrow, by our tests.", "With spin–orbit coupling a gap in r²SCAN+rVV10 is usually too narrow, so it needn't be nearer the real one than the gap without.", "r²SCAN+rVV10 can choose the wrong magnetic order, or give one to a crystal that really has none."], "caution": "Some of these results are doubtful; see the notes after them.", "structure": {"origin_choice": 2, "cell": {"a": 4.282, "b": 5.677, "c": 8.869}, "sites": [["Gd", "2a", 0.25, 0.25, 0.1294], ["Se", "2b", 0.25, 0.75, 0.0891], ["I", "2b", 0.25, 0.75, 0.6245]], "relaxed_in": "r²SCAN+rVV10", "starting_structure": "a calculated one, made by putting other elements into a structure from the Materials Project or the Crystallography Open Database and relaxing it with the learned potential PET-OMat"}, "values": {"neel_temperature_K": 2.9, "mean_field_temperature_K": 9.4, "curie_weiss_temperature_K": -19, "model_keeps_the_order": true, "magnon_bandwidth_meV": 0.96, "fastest_magnon_speed_km_per_s": 0.64, "mean_spins_with_what_they_induce_μB": {"Gd": 7.0}, "chief_couplings": [{"pair": "Gd–Gd", "distance_Å": 4.23, "neighbours": 4, "spins": "half opposed", "J_meV": -0.51}, {"pair": "Gd–Gd", "distance_Å": 4.28, "neighbours": 2, "spins": "opposed", "J_meV": -0.35}, {"pair": "Gd–Gd", "distance_Å": 5.68, "neighbours": 2, "spins": "opposed", "J_meV": -0.95}, {"pair": "Gd–Gd", "distance_Å": 7.11, "neighbours": 4, "spins": "parallel", "J_meV": -0.02}, {"pair": "Gd–Gd", "distance_Å": 7.39, "neighbours": 4, "spins": "half opposed", "J_meV": -0.01}, {"pair": "Gd–Gd", "distance_Å": 8.56, "neighbours": 2, "spins": "parallel", "J_meV": -0.04}]}, "ground_state": {"method": "r²SCAN+rVV10", "program": "dft", "energy_above_hull_meV_per_atom": 7, "magnetic_order": "antiferromagnetic"}, "notes_on_the_results": {"notes": ["They are fitted to E = −Σ J e·e over pairs of unit vectors, so a positive J favours parallel spins. There are 7 couplings, out to 8.6 Å, which take in those of longer bonds. Of the couplings, 1 is too small to tell from none, and taken as none. The fit misses the energies by 0.01 meV per spin, where those energies span 3.6 meV per spin.", "All of one atom's couplings add up to: Gd +2.43 meV. In such a sum each counts as positive where it favours this order. In the model, parallel spins lie 3.6 meV per spin above this order, with the structure held.", "In the model this order is stable against every small turn, so no spiral, canting or other order lies lower.", "In one direction its order has next to no stiffness, since its layers or chains are hardly coupled or since couplings cancel, and a lone layer or chain of such spins never quite orders. So the Monte Carlo's figure is only an estimate: the temperature at which the order spreads across the finite sample that was simulated, or across one of its layers. Whether and where the real crystal orders would depend on its anisotropy and on quantum fluctuations, which are left out. Couplings that oppose this order cancel 33% of those that favour it. The Monte Carlo's figure is sensitive to errors in that share.", "The magnons are from linear spin-wave theory without anisotropy. The lowest branch's long waves travel at up to 0.39 km/s. Another branch, with little or no gap, reaches 0.64 km/s, by the same theory in our own scripts. The second is taken as the magnons' speed."]}, "run_times": {"this_property": ["r²SCAN+rVV10 single point, 7 runs (spin-polarised): from 7 s (12 atoms, 36 k-points) to 23 s (24 atoms, 12 k-points) on 16 vCPUs, summing to 1.7 min.", "r²SCAN+rVV10 single point, 10 runs (spin-polarised): from 14 s (6 atoms, 48 k-points) to 33 s (12 atoms, 30 k-points) on 4 vCPUs (Intel Xeon), summing to 3.5 min.", "UppASD, classical Heisenberg Monte Carlo temperature scan with the model's ground state and spin waves (4 spins and 36 couplings per cell, supercells of some thousands of spins): 39 s on 16 vCPUs (AMD EPYC).", "Together these used 52 vCPU-minutes."]}}